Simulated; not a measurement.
{"formula": "Zr5Sn3", "space_group": "P6_3/mcm", "property": "relaxed structure and ground state", "method": {"name": "BEEF-vdW", "program": "VASP 6.6.1", "in_general": "The crystal is relaxed with density functional theory in VASP, a plane-wave PAW code, using BEEF-vdW, a nonlocal van der Waals functional that was trained on molecules, solids and surfaces, with spin. DFT starts from a learned potential's guess (PET-MAD or PET-OMat) where that lies near the starting structure, and from the starting structure too where the guess goes far. A few collinear magnetic orders are tried wherever a moment survives, and the relaxation keeps the starting symmetry unless such an order lowers it. All this is at 0 K, for perfectly ordered crystals, without zero-point energy, spin–orbit coupling or a Hubbard U. VASP gives the energies, forces and stresses, and our own optimiser moves the atoms and the cell, with the stress corrected for the finite cutoff."}, "values": {"volume_Å3_per_atom": 22.99, "density_g_per_cm3": 7.33, "formation_energy_eV_per_atom": -0.525, "band_gap_eV": 0.0, "magnetic_order": "none"}, "structure": {"cell": {"a": 8.552, "c": 5.807}, "sites": [["Zr", "4d", "1/3", "2/3", 0], ["Zr", "6g", 0.246, 0, 0.25], ["Sn", "6g", 0.6076, 0, 0.25]], "relaxed_in": "BEEF-vdW", "starting_structure": "a calculated one from the Materials Project", "before_relaxation": {"space_group": "P6_3/mcm", "cell": {"a": 8.524, "c": 5.798}, "sites": [["Zr", "4d", "1/3", "2/3", 0], ["Zr", "6g", 0.2493, 0, 0.25], ["Sn", "6g", 0.6092, 0, 0.25]]}}, "notes_on_the_results": {"notes": ["Relaxed Zr₅Sn₃: space group P6_3/mcm, 16 atoms in the primitive cell, 22.99 Å³ per atom, 7.33 g/cm³", "Neighbours: Zr1 has 8 Zr (2 at 2.90 and 6 at 3.59 Å) and 6 Sn at 3.01 Å. Zr2 has 5 Sn (2 at 2.94, 1 at 3.09 and 2 at 3.16 Å) and 10 Zr (8 at 3.59 and 2 at 3.64 Å). Sn has 9 Zr at 2.94 to 3.16 Å and 2 Sn at 3.44 Å.", "Formation energy: −0.525 eV per atom, from hcp Zr (space group P6_3/mmc) and grey Sn (space group Fd-3m).", "Magnetism: no moments. No lower state came from starting with parallel spins. The first, coarse run had moments, which died in the relaxation.", "Band gap (BEEF-vdW): none, so it is a metal. The density of states at the Fermi level, averaged over about 0.1 eV, is 0.58 per eV per atom."]}, "run_times": {"this_calculation": ["VASP, BEEF-vdW single point, 4 runs (16 atoms): from 77 s (3×3×3 k-mesh, spin-polarised, light settings) to 4.1 min (175 k-points) on 32 vCPUs, summing to 12 min.", "The learned potential PET-OMat, finite-difference Hessian to precondition DFT's relaxation, 3 runs (16 atoms): 9 to 15 s each on 4 vCPUs, summing to 36 s.", "VASP, BEEF-vdW relaxation, 3 runs (16 atoms): from 8.6 min (175 k-points, 3 steps) to 8.9 min (80 k-points, spin-polarised, 4 steps) on 32 vCPUs, summing to 26 min.", "VASP, BEEF-vdW single point with band energies (16 atoms, 175 k-points, bands at 47 k-points): 9.5 min on 32 vCPUs (AMD EPYC).", "Together these used 25 vCPU-hours."]}}